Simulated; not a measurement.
{"formula": "SrCaSi3", "space_group": "Cmcm", "property": "Bader charges", "method": {"name": "r²SCAN, with Bader's analysis of the density", "program": "our DFT code", "known_error": "In our tests on over 100 crystals, our DFT code's and VASP's mean charges of an element differed by 0.01 e in the median, and by about 0.3 e at most, in perchlorates, where our DFT code's match a calculation with all the electrons."}, "notes": ["Sites are numbered by element in the order of the structure's list, and are given only where an element's atoms differ by 0.05 e or more.", "A Bader charge is not an oxidation state: in a salt it's usually smaller, and in an alloy it also counts how the atoms share the space.", "Our own script averages the atoms' charges, and gives any maximum of the density on a bond between two like atoms of a non-metal or metalloid to those atoms.", "Electrons between the atoms, as in an electride, count as an atom's unless the density has a maximum there."], "values": {"mean_charges_e": {"Sr": 1.31, "Ca": 1.33, "Si": -0.88}, "charges_of_unlike_sites_e": {"Si1": -0.85, "Si2": -0.69, "Si3": -1.11}, "mean_basin_volumes_Å3": {"Sr": 19.2, "Ca": 15.2, "Si": 27.0}}, "structure": {"cell": {"a": 4.671, "b": 25.048, "c": 3.949}, "sites": [["Sr", "4c", 0, 0.0732, 0.25], ["Ca", "4c", 0, 0.7973, 0.25], ["Si", "4c", 0, 0.3789, 0.25], ["Si", "4c", 0, 0.4751, 0.25], ["Si", "4c", 0, 0.6755, 0.25]], "relaxed_in": "r²SCAN", "starting_structure": "a calculated one from the Alexandria database"}, "ground_state": {"method": "r²SCAN", "program": "our DFT code", "energy_above_hull_meV_per_atom": 25, "magnetic_order": "none"}, "run_times": {"this_property": ["Our DFT code, r²SCAN single point with Bader charges (10 atoms, 384 k-points): 24 s on 4 vCPUs (AMD EPYC)."]}}